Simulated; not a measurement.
{"formula": "SrCo2Si", "space_group": "P6_3/mmc", "property": "orbital make-up of the electronic states", "method": {"name": "r²SCAN, with Löwdin's projections of the states", "program": "our DFT code", "known_error": "In our tests on 61 crystals, our DFT code and VASP agreed within 0.05 eV on a centre and 1 point on a share nine times in ten, but another choice of orbitals often changes a share by 10 to 60% of itself, and typically moves a centre by 0.1 eV, or by 0.3 for an early metal's d and 0.7 for a metal's p."}, "notes": ["Our DFT code projects the states on free atoms' orbitals, made orthogonal by Löwdin's method, and our own script averages over energy, so counts and shares are approximate.", "A shell's centre is the mean energy of the middle 80% of its filled states, over all its element's atoms, and its marks are the means around their 10% and 90% points. Its count includes its share of the bonds, so a formally empty shell has one too.", "Energies are from the Fermi level, and states are counted down to −12 eV, or −17 for Si 3p. A shell may have gaps between its marks, so its centre is a mean and needn't be a level. Weight in a distant band can pull a mark far out, and the centre too.", "Densities of states are of both spins, and are converged to about 5%, except beside narrow peaks and in dips. Those at the Fermi level are averaged over about 0.1 eV, so beside a steep edge they take in its tail.", "The rest of the states lies in shells that aren't named, such as most elements' outer s, or in no orbital, as between the atoms. Most metals' empty p shells aren't projected on, so their neighbours' counts and shares take in part of that weight.", "The empty d shell of Sr is projected on for the shares, and not for the counts.", "The d shell of Sr is wide enough to take in part of the neighbours' states, so its weight at the Fermi level can be too high.", "The remaining notes are on the crystal's structure and ground state.", "r²SCAN puts the magnetic metals Cr, Fe and Co too low in energy beside many of their compounds, so one that has been made can seem unstable, most of all where that element is among its competing phases.", "r²SCAN can give a metal moments that are too large, or that the real one lacks, and can choose the wrong order."], "structure": {"cell": {"a": 4.072, "c": 10.823}, "sites": [["Sr", "2c", "1/3", "2/3", 0.25], ["Co", "4f", "1/3", "2/3", 0.5177], ["Si", "2a", 0, 0, 0]], "relaxed_in": "r²SCAN", "starting_structure": "a calculated one from the Alexandria database"}, "values": {"filled_shells": {"Co 3d": {"electrons_per_atom": 7.9, "centre_eV": -2.55, "lower_mark_eV": -4.4, "upper_mark_eV": -1.0}, "Si 3p": {"electrons_per_atom": 3.6, "centre_eV": -3.3, "lower_mark_eV": -5.6, "upper_mark_eV": -0.7}}, "states_at_the_fermi_level_per_eV_per_atom": 0.23, "mean_states_per_eV_per_atom_in_ranges_from_the_fermi_level": {"−1.5 to 0 eV": 0.8, "−0.3 to 0 eV": 0.46, "0 to 0.3 eV": 0.2, "0 to 1.5 eV": 0.75}, "shares_at_the_fermi_level_percent": {"Co 3d": 62, "Si 3p": 20, "Sr 4d": 8, "the rest": 9}, "states_at_the_fermi_level_per_eV_per_atom_of_its_element": {"Sr 4d": 0.074, "Co 3d": 0.28, "Si 3p": 0.18}}, "ground_state": {"method": "r²SCAN", "program": "our DFT code", "energy_above_hull_meV_per_atom": 32, "magnetic_order": "antiferromagnetic"}, "notes_on_the_results": {"notes": ["Within 1.5 eV of the Fermi level the density of states, per eV and atom and averaged over about 0.1 eV, is highest (1.78) at +0.65 eV. It stays above half of that from +0.53 to +0.88 eV. Within 1.5 eV of the Fermi level it is lowest (0.20) at +0.15 eV."]}, "run_times": {"this_property": ["Our DFT code, r²SCAN single point with density of states, 2 runs (8 atoms, 400 k-points, 2,166-point k-mesh for the density of states, spin-polarised): 33 to 46 s each on 16 vCPUs.", "Of these, the runs added for the analysis of the shells (methods run: r²SCAN) used 12 vCPU-minutes.", "Of these, the runs added for the analysis of the Fermi level (methods run: r²SCAN) used 8.8 vCPU-minutes.", "A calculation may also rest on runs that weren't added for it."]}}